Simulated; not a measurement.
{"stack_from_the_bottom_up": "Mo(110) | VSi2(0001)", "subject": "The electrical resistance and the adhesion of a clean, sharp join of two conductors, as at the floor of a via in a chip's wiring.", "series": ["Sharp joins with Mo(110) (what changes is the other conductor, and with it the match of the lattices)", "Sharp joins with VSi2(0001) (what changes is the other conductor, and with it the match of the lattices)"], "method": {"structure": "Plane-wave PAW r²SCAN in our DFT code, at 0 K, with a smooth cutoff centred on 450 eV and no spin–orbit coupling. The slab has 110 atoms and 71 Å², with vacuum beyond it and a dipole correction. Its crystals share one plane lattice, at which each bulk was relaxed along the normal. Each lead's outer planes keep that bulk's spacing, and the upper ones move as one block. The rest was relaxed with 12 k-points in the plane and 0.2 eV of Gaussian smearing, with spin. The candidate forms were ranked without spin, and only the lowest few were tried with it.", "search": "The learned potentials PET-MAD-XS and PET-MAD proposed forms, in 360 relaxations and short anneals. Those varied each crystal's translation and twin, and the number of each lead's atoms at its face (by whole formula units), which come from or go to its bulk. 2 of 2 independent searches ended within 0.01 J/m² of PET-MAD's lowest. r²SCAN relaxed 3 forms, and the lowest that kept both leads' crystals whole is given. The faces, their terminations and orientation, and the repeat were chosen, and not searched. The interfaces were kept sharp, so mixing and reaction weren't tried.", "resistance": "Landauer transmission at zero bias between two semi-infinite perfect crystals, from plane-wave PAW DFT in our DFT code, in r²SCAN, PBEsol and LAK (the meta-GGA of Lebeda, Aschebrock and Kümmel), all on one structure. The junction's potential comes from a slab of 268 atoms, with about 15 Å or more of each crystal, k-points that span 38 Å or more, a Gaussian smearing of 0.1 eV and no search for lower electronic states. Each crystal's potential comes from a bulk run of its own. The plane waves fade out smoothly around 450 eV in r²SCAN, 360 eV in PBEsol and 570 eV in LAK. The conductance per area, G, is averaged over the electrons' energies at 300 K, with the atoms at rest, and is summed over 68 inequivalent k-points in r²SCAN, on a fixed mesh of 22×6. With G₁ and G₂ the perfect crystals' ballistic conductances, the specific resistance is 1/G − (1/G₁ + 1/G₂)/2, a formula that takes the arriving electrons' directions to be randomised. 1 fΩ m² is 10⁻¹⁵ Ω m².", "adhesion": "The work of adhesion parts two materials. A bare lead is left with a perfect, pure face, for which any atoms come from or go to its bulk. Each half keeps the stack's plane lattice, and was shaken and relaxed by r²SCAN, with no search for reconstructions. The energies are single points with 26 k-points and 0.15 eV of smearing, extrapolated to none, each with a search for lower electronic states, which tries other magnetic orders in r²SCAN only. PBEsol and RPBE use r²SCAN's structures, scaled evenly to their own mean volume of the two leads."}, "checks_and_errors": {"resistance": "This method missed its lab check. On sharp joins of 27 pairs of elemental metals, the main method differed from the resistances measured in cold, mostly sputtered multilayers by a factor of 1.8 on average, with 16 too high, and several off by over threefold. A magnet counted by a quarter of the sum of its two spins' resistances. Without the 4 pairs that mix most in those samples the mean factor was 1.6. Where two pairs' measurements differ by over 75%, it ordered them rightly 83% of the time. Through a layer of h-BN it was many orders of magnitude under the one measurement, whose transferred sheet may not have been in clean contact. We found no usable measurement for a conducting liner, a residue or a compound's join. As a second code, SIESTA with TBtrans repeated 88 of our smaller junctions in PBEsol, on the same structures and by the same formula. Of those, 53 had a liner or residue, and 81 were drawn at random. It gave no result on 2 more. It hadn't finished 2 more. Our DFT code's whole resistance differed from SIESTA's by a median 1.9%, and by at most 17%.", "adhesion": "Works of adhesion missed our lab check, on 12 similar pairs, nearly all with Cu. Clean cells at 0 K differed from the measurements, most of which were made hot, by 99% of their size on average (10 too high).", "our_tests_of_these_stacks": "In 12 stacks, longer leads with refined k-points moved the resistance by under 4%, but by 9% through graphene. In eight, denser k-points moved the work by under 1%. Relaxing 4 Å more of each lead moved the work by up to 3%, and the resistance by up to 4% in six joins and by 5, 9 and 21% through three crystalline films. In 12 joins drawn at random, a search of twice the effort from another seed found a form over 0.01 J/m² lower once, by 0.02 J/m². Another orientation can change both values far more. ", "limits": "A real join is often rough, mixed or contaminated. A small repeat has no widely spaced misfit dislocations, and fixes the crystals' orientation and strain."}, "layers_in_r²SCAN": {"lower Mo": {"crystal": "bcc", "surface_cells": 10, "principal_strains_in_the_plane_percent": [0.8, -0.2], "strain_along_the_normal_percent": -0.3}, "upper VSi2": {"crystal": "C40", "surface_cells": 4, "principal_strains_in_the_plane_percent": [0.2, -0.8], "strain_along_the_normal_percent": 0.1, "least_angle_between_its_closest_rows_and_those_of_the_crystal_below_deg": 4}, "atoms_added_to_the_lower_and_the_upper_lead's_perfect_face": [0, 0]}, "resistance": {"by_method": {"r²SCAN": {"specific_resistance_fOhm_m2": 2.5, "conductance_per_fOhm_m2": 0.2417, "perfect_crystal's_ballistic_conductance_per_fOhm_m2": {"lower Mo": 1.16, "upper VSi2": 0.414}, "percent_of_channels_reflected": {"lower Mo": 79.1, "upper VSi2": 41.6}, "percent_that_must_reflect_for_want_of_a_channel_at_the_same_wavevector_of_this_cell": {"lower Mo": 65.0, "upper VSi2": 2.0}, "change_in_the_resistance_on_every_other_k_point_percent": 1.6}, "PBEsol": {"specific_resistance_fOhm_m2": 2.33, "conductance_per_fOhm_m2": 0.2582, "perfect_crystal's_ballistic_conductance_per_fOhm_m2": {"lower Mo": 1.2, "upper VSi2": 0.444}, "percent_of_channels_reflected": {"lower Mo": 78.5, "upper VSi2": 41.9}, "percent_that_must_reflect_for_want_of_a_channel_at_the_same_wavevector_of_this_cell": {"lower Mo": 64.0, "upper VSi2": 2.0}, "change_in_the_resistance_on_every_other_k_point_percent": 3.3}, "LAK": {"specific_resistance_fOhm_m2": 2.69, "conductance_per_fOhm_m2": 0.2275, "perfect_crystal's_ballistic_conductance_per_fOhm_m2": {"lower Mo": 1.11, "upper VSi2": 0.4}, "percent_of_channels_reflected": {"lower Mo": 79.5, "upper VSi2": 43.1}, "percent_that_must_reflect_for_want_of_a_channel_at_the_same_wavevector_of_this_cell": {"lower Mo": 65.0, "upper VSi2": 4.0}, "change_in_the_resistance_on_every_other_k_point_percent": -0.8}}, "range_across_methods_as_percent_of_their_mean": 14.5, "what_it_adds_to_a_via_of_10_by_10_nm_in_r²SCAN_ohm": 25.0, "specific_resistance_if_the_join_scattered_every_electron_at_random_from_r²SCAN's_leads_fOhm_m2": 1.64}, "adhesion": {"lower Mo | upper VSi2": {"work_of_adhesion_J_m2": {"r²SCAN": 4.26, "PBEsol": 4.69, "RPBE": 3.8}, "work_functions_of_the_parted_faces_in_r²SCAN_eV": {"lower half": 4.52, "upper half": 4.02}}}, "with_copper_for_comparison": {"Cu(111) | Mo(110)": {"specific_resistance_fOhm_m2": {"r²SCAN": 1.46, "PBEsol": 1.39, "LAK": 1.53}, "work_of_adhesion_J_m2": {"r²SCAN": 3.58, "PBEsol": 3.82, "RPBE": 2.85}}, "Cu(111) | VSi2(0001)": {"specific_resistance_fOhm_m2": {"r²SCAN": 3.02, "PBEsol": 3.02, "LAK": 2.98}, "work_of_adhesion_J_m2": {"r²SCAN": 2.7, "PBEsol": 3.13, "RPBE": 2.16}, "notes": ["These resistances are without spin. "]}}, "bonds_and_charges_in_r²SCAN": {"lower Mo | upper VSi2": {"spacing_of_the_two_first_layers_A": 2.22, "their_ranges_of_heights_A": [0.16, 0.2], "pairs_of_the_two_materials": {"Mo-Si": {"shortest_A": 2.54, "within_3.07_A": {"per_nm2": 26.9, "mean_A": 2.66}}, "Mo-V": {"shortest_A": 2.59, "within_3.48_A": {"per_nm2": 17.0, "mean_A": 2.86}}}, "atoms_at_the_interface": {"lower Mo": {"Mo": {"atoms": 10, "mean_bader_charge_e": 0.06, "mean_hirshfeld_moment_muB": 0.0}}, "upper VSi2": {"V": {"atoms": 4, "mean_bader_charge_e": 0.81, "mean_hirshfeld_moment_muB": 0.06}, "Si": {"atoms": 8, "mean_bader_charge_e": -0.49, "mean_hirshfeld_moment_muB": 0.0}}}}, "the leads' deeper relaxed planes": {"lower Mo": {"Mo": {"atoms": 20, "mean_bader_charge_e": 0.01, "mean_hirshfeld_moment_muB": 0.0}}, "upper VSi2": {"V": {"atoms": 8, "mean_bader_charge_e": 0.87, "mean_hirshfeld_moment_muB": 0.11}, "Si": {"atoms": 16, "mean_bader_charge_e": -0.43, "mean_hirshfeld_moment_muB": 0.0}}}, "net_bader_charge_e_per_nm2": {"lower Mo": 0.9, "upper VSi2": -0.9}}, "notes": ["r²SCAN found moments of up to 1.5 μB in the stack and 1.6 μB in the upper half, counting the slab's far faces.", "PBEsol found moments of up to 1.0 μB in the stack and 1.0 μB in the upper half, counting the slab's far faces.", "RPBE found moments of up to 1.2 μB in the stack and 1.3 μB in the upper half, counting the slab's far faces."], "structure": {"about": "The relaxed slab. Its first 20 atoms and its next 24 are perfect crystal, which the lower and the upper lead continue.", "cell_A": [[4.4928, 0.0, 0.0], [0.0, 15.7227, 0.0], [0.0, 0.0, 33.0]], "atoms_A": [["Mo", 0.0, 9.434, 8.72], ["Mo", 2.246, 7.861, 8.72], ["Mo", 0.0, 6.289, 8.72], ["Mo", 2.246, 4.717, 8.72], ["Mo", 0.0, 3.145, 8.72], ["Mo", 2.246, 1.572, 8.72], ["Mo", 0.0, 0.0, 8.72], ["Mo", 2.246, 14.15, 8.72], ["Mo", 0.0, 12.578, 8.72], ["Mo", 2.246, 11.006, 8.72], ["Mo", 0.0, 7.861, 6.5], ["Mo", 2.246, 6.289, 6.5], ["Mo", 0.0, 4.717, 6.5], ["Mo", 2.246, 3.145, 6.5], ["Mo", 0.0, 1.572, 6.5], ["Mo", 2.246, 0.0, 6.5], ["Mo", 0.0, 14.15, 6.5], ["Mo", 2.246, 12.578, 6.5], ["Mo", 0.0, 11.006, 6.5], ["Mo", 2.246, 9.434, 6.5], ["V", 1.173, 6.073, 23.964], ["V", 3.419, 2.142, 23.964], ["V", 1.173, 13.934, 23.964], ["V", 3.419, 10.004, 23.964], ["Si", 1.173, 3.419, 23.964], ["Si", 3.419, 15.211, 23.964], ["Si", 1.173, 11.281, 23.964], ["Si", 3.419, 7.35, 23.964], ["Si", 3.419, 4.796, 23.964], ["Si", 1.173, 0.865, 23.964], ["Si", 3.419, 12.657, 23.964], ["Si", 1.173, 8.727, 23.964], ["V", 2.296, 4.108, 26.076], ["V", 0.05, 0.177, 26.076], ["V", 2.296, 11.969, 26.076], ["V", 0.05, 8.038, 26.076], ["Si", 0.075, 2.783, 26.076], ["Si", 2.322, 14.575, 26.076], ["Si", 0.075, 10.644, 26.076], ["Si", 2.322, 6.714, 26.076], ["Si", 0.025, 5.432, 26.076], ["Si", 2.271, 1.502, 26.076], ["Si", 0.025, 13.294, 26.076], ["Si", 2.271, 9.363, 26.076], ["Mo", 4.438, 14.151, 15.411], ["Mo", 2.14, 12.602, 15.342], ["Mo", 4.404, 11.049, 15.337], ["Mo", 2.217, 9.45, 15.386], ["Mo", 0.041, 7.864, 15.431], ["Mo", 2.302, 6.278, 15.442], ["Mo", 0.121, 4.668, 15.415], ["Mo", 2.324, 3.142, 15.294], ["Mo", 0.012, 1.544, 15.321], ["Mo", 2.21, 0.025, 15.453], ["Mo", 4.444, 12.576, 13.141], ["Mo", 2.207, 11.001, 13.155], ["Mo", 4.465, 9.439, 13.168], ["Mo", 2.261, 7.868, 13.174], ["Mo", 0.046, 6.288, 13.185], ["Mo", 2.296, 4.725, 13.157], ["Mo", 0.033, 3.147, 13.14], ["Mo", 2.269, 1.57, 13.14], ["Mo", 4.476, -0.006, 13.161], ["Mo", 2.197, 14.153, 13.162], ["Mo", 4.472, 11.005, 10.947], ["Mo", 2.236, 9.429, 10.951], ["Mo", 0.008, 7.86, 10.945], ["Mo", 2.264, 6.293, 10.951], ["Mo", 0.024, 4.722, 10.945], ["Mo", 2.265, 3.149, 10.942], ["Mo", 0.007, 1.573, 10.939], ["Mo", 2.237, 0.0, 10.937], ["Mo", 4.473, 14.15, 10.941], ["Mo", 2.222, 12.577, 10.94], ["V", 1.072, 6.104, 17.711], ["V", 3.358, 2.173, 17.64], ["V", 1.275, 13.916, 17.66], ["V", 3.482, 9.96, 17.678], ["Si", 1.079, 3.458, 17.552], ["Si", 3.504, 15.276, 17.593], ["Si", 1.313, 11.247, 17.518], ["Si", 3.339, 7.416, 17.632], ["Si", 3.249, 4.79, 17.552], ["Si", 1.146, 0.876, 17.598], ["Si", 3.563, 12.569, 17.512], ["Si", 1.158, 8.643, 17.641], ["V", 2.253, 4.111, 19.729], ["V", 0.063, 0.176, 19.734], ["V", 2.335, 11.964, 19.703], ["V", 0.037, 8.034, 19.77], ["Si", 0.057, 2.789, 19.723], ["Si", 2.367, 14.576, 19.724], ["Si", 0.118, 10.647, 19.725], ["Si", 2.282, 6.705, 19.766], ["Si", 4.455, 5.42, 19.74], ["Si", 2.247, 1.505, 19.731], ["Si", 0.058, 13.284, 19.713], ["Si", 2.291, 9.365, 19.755], ["V", 0.04, 4.099, 21.856], ["V", 2.298, 0.174, 21.846], ["V", 0.061, 11.976, 21.845], ["V", 2.293, 8.037, 21.857], ["Si", 2.308, 5.418, 21.853], ["Si", 0.07, 1.501, 21.844], ["Si", 2.324, 13.294, 21.836], ["Si", 0.075, 9.373, 21.85], ["Si", 2.269, 2.78, 21.846], ["Si", 0.032, 14.57, 21.84], ["Si", 2.285, 10.659, 21.844], ["Si", 0.02, 6.702, 21.854]]}, "run_times": ["r²SCAN relaxation of a bulk crystal, in our DFT code (1 atoms): 4 s on 8 vCPUs (AMD EPYC).", "r²SCAN relaxation of a bulk crystal, in our DFT code (9 atoms): 10 s on 16 vCPUs (AMD EPYC).", "r²SCAN relaxation of the bulk crystals on their common plane lattice, in our DFT code (9 atoms): 27 s on 16 vCPUs (AMD EPYC).", "search for the stack's forms with the learned potentials PET-MAD-XS and PET-MAD, 2 runs (110 atoms): 303 to 314 s each on 16 vCPUs (AMD EPYC).", "r²SCAN relaxation of the stack, in our DFT code, 3 runs (110 atoms): 252 to 367 s each on 16 vCPUs (AMD EPYC).", "r²SCAN single point, in our DFT code (110 atoms): 1,680 s on 32 vCPUs (AMD EPYC).", "r²SCAN relaxation of the stack, in our DFT code (110 atoms): 24 s on one H100.", "r²SCAN single point, in our DFT code (110 atoms): 95 s on one H100.", "r²SCAN relaxation of one of the parted halves, in our DFT code, 3 runs (50 to 60 atoms): 52 to 408 s each on 16 vCPUs (AMD EPYC, Intel Xeon).", "r²SCAN single point, in our DFT code, 3 runs (50 to 60 atoms): 421 to 641 s each on 16 vCPUs (AMD EPYC).", "PBEsol relaxation of a bulk crystal, in our DFT code (1 atoms): 6 s on 8 vCPUs (AMD EPYC).", "PBEsol relaxation of a bulk crystal, in our DFT code (9 atoms): 39 s on 16 vCPUs (Intel Xeon).", "PBEsol single point, in our DFT code, 2 runs (50 to 60 atoms): 94 to 259 s each on 16 vCPUs (AMD EPYC).", "RPBE relaxation of a bulk crystal, in our DFT code (1 atoms): 6 s on 8 vCPUs (AMD EPYC).", "RPBE relaxation of a bulk crystal, in our DFT code (9 atoms): 12 s on 16 vCPUs (AMD EPYC).", "RPBE single point, in our DFT code, 2 runs (50 to 60 atoms): 78 to 328 s each on 16 vCPUs (AMD EPYC).", "PBEsol single point, in our DFT code (110 atoms): 20 s on one H100.", "RPBE single point, in our DFT code (110 atoms): 21 s on one H100.", "r²SCAN transmission in our DFT code (268 atoms): 123 s on one H100.", "PBEsol transmission in our DFT code (268 atoms): 133 s on one H100.", "LAK transmission in our DFT code (268 atoms): 167 s on one H100."]}